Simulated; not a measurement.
{"formula": "Cr3Mn5", "space_group": "Cmmm", "property": "optical response and colour of a metal", "method": {"name": "r²SCAN", "program": "dft", "known_error": "In our tests on 21 metals, its reflectance near 633 nm missed the measured one by 4 percentage points in the median, but by 19 to 28 in copper, TiN and AuAl₂, and in an earlier test by 38 in VN."}, "notes": ["The spectrum is that of independent particles, without local fields or spin–orbit coupling. The free electrons' damping isn't calculated, but taken as 0.1 eV. The transitions between bands are smeared by 0.1 eV, and their lifetimes, which would smooth peaks and dips, are left out.", "A reflectance is a flat surface's at normal incidence, and the colour is that of its mirror reflection in daylight. They and ε are means over polarisations. The film is free-standing and has that mean ε, and the sunlight is AM1.5G. The sphere is far smaller than the wavelength, and a value for a range is a mean over photon energy. The dip is the lowest clear local minimum from 390 to 750 nm, and its place is only rough.", "These are the figures of the magnetic order that is given, and can change much with that order. The plasma energy and colour can be far off if the moments are false.", "The lowest plasmon is taken as the first energy at which ε₁ rises through zero with an ε₂ under 2, or under 5 if that zero is sharp. The strongest peak of energy loss can lie far higher. Over 8 eV ε₁ often grazes zero, so the plasmon can be many eV wide, and another zero could have counted. Its energy hasn't been tested against measurement.", "The remaining notes are on the crystal's structure and ground state.", "r²SCAN puts the magnetic metals Cr, Fe and Co too low in energy beside many of their compounds, so one that has been made can seem unstable, most of all where that element is among its competing phases.", "r²SCAN can give a metal moments that are too large, or that the real one lacks, and can choose the wrong order.", "r²SCAN's large moments on Cr or Mn made several metals' volumes over 5% too large in our tests."], "caution": "The crystal's structure or ground state is in some doubt; see the notes after the results.", "values": {"unscreened_plasma_energy_of_free_electrons_eV": 4.68, "least_unscreened_plasma_energy_over_polarisations_eV": 4.61, "polarisation_of_plasmon_and_onset": "none, as they are those of the mean ε", "lowest_plasmon_eV": 14.81, "interband_onset_eV": null, "reflectance_percent": {"450 nm": 41, "550 nm": 31, "633 nm": 30, "650 nm": 31}, "permittivity_at_633_nm": {"ε1": 3.1, "ε2": 7.1}, "dip_in_reflectance": {"wavelength_nm": 600, "reflectance_percent": 29}, "interband_ε2": {"0.5 eV": 52, "0.75 eV": 36, "1 eV": 16, "1.25 eV": 8.8, "1.5 eV": 8.4, "2 eV": 6.8, "3 eV": 14, "5 eV": 11}, "colour_CIELAB": {"L*": 63, "a*": 2, "b*": -11, "C*": 11}, "sunlight_absorbed_by_an_opaque_piece_percent": 48, "daylight_through_a_10_nm_film_percent": 47, "width_of_hyperbolic_range_eV": 0.0, "absorption_of_a_small_sphere_in_water_um2_per_um3": {"400 to 700 nm": 13, "700 to 1350 nm": 12}, "mean_interband_ε2_from_800_to_2500_nm": 23}, "structure": {"cell": {"a": 6.038, "b": 8.736, "c": 4.364}, "sites": [["Cr", "2a", 0, 0, 0], ["Cr", "4j", 0, 0.2471, 0.5], ["Mn", "2b", 0.5, 0, 0], ["Mn", "4e", 0.25, 0.25, 0], ["Mn", "4h", 0.2511, 0, 0.5]], "relaxed_in": "r²SCAN", "starting_structure": "a calculated one from the Alexandria database"}, "ground_state": {"method": "r²SCAN", "program": "dft", "energy_above_hull_meV_per_atom": 17, "magnetic_order": "ferrimagnetic", "kind_of_order_is_decided_in_this_method": false}, "notes_on_the_results": {"notes": ["The free electrons' plasma energy is 4.68 eV (4.8 along a, 4.6 along b and 4.7 along c). The mean ε₁ first rises through zero at 1.74 eV, but with an ε₂ of 7.8 that is too damped to count as a plasmon. The lowest zero that is sharp, or has little loss, is the plasmon at 14.81 eV.", "Up to 8 eV, the mean ε₂ of the transitions between bands has a local peak of 19 at 4.1 eV. It is already over 1 at 0.3 eV, the lowest energy that is looked at, so no onset is given. A clear window, in which it stays under 1 just above the plasmon, is looked for only where the plasmon lies under 5 eV.", "At 633 nm, depending on the polarisation, it reflects 35% along a, 28% along b and 28% along c, a contrast of 7 points.", "Between 0.5 and 5 eV, a small sphere of it in water absorbs with its most prominent peak at 1.62 eV, where its cross-section for each volume is 22 μm² per μm³ and ε is −2.4 + 6.1i for the polarisation that absorbs most. By 5 eV that cross-section has risen further, to 46. The sphere's plasmon needs ε₁ near −3.5 and a small ε₂.", "From 1.33 eV to 1.78 eV, ε₁ is negative for one polarisation and positive for another. But to count as hyperbolic it has to be larger in size than ε₂ in both, and no such range is 0.05 eV wide. Within that stretch it comes nearest at 1.40 eV, where ε is 1.2 + 13i along a, −9.1 + 7.1i along b and −9.3 + 7.4i along c.", "The remaining notes are on the crystal's structure and ground state.", "The magnetic order is undecided, since the lowest states are too close to rank with confidence."]}, "run_times": {"this_property": ["r²SCAN single point with independent-particle optics (8 atoms, 768 k-points, 384-point k-mesh for the optics, 137 bands, k·p interpolation between the k-points, spin-polarised): 2.5 min on 16 vCPUs (Intel Xeon)."]}}